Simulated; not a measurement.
{"formula": "MgBeSi2P4", "space_group": "I-4", "property": "surface energy and band edges", "of": {"face": "(1 0 1)", "terminations": ["half a plane of Mg, with P at 0.65 Å and Be at 1.19 Å beneath it as cut", "half a plane of Mg, with P at 0.62 Å and Si at 1.19 Å beneath it as cut"]}, "method": {"name": "r²SCAN on a slab, with HSE06 for the band edges that are marked so", "program": "dft", "known_error": "In our tests on ten faces, ionisation energies were on average 0.4 eV off in HSE06 and 0.8 in r²SCAN, and up to 1.1 and 1.7 too low (MgO), and seven faces' affinities 0.3 and 0.4 eV off on average, and up to 0.9 and 1.2; the surface energy is untested."}, "notes": ["The band edges given are the crystal's own.", "Broken Si–P bonds may be left dangling, and a face that rebonds can have a far lower energy and other band edges.", "The surface stress is rough: in our test on one face of a metal, it went from 0.8 to 1.9 N/m with the mesh and the thickness.", "The cut leaves half of one plane on each side, and a face that ends in a whole plane can have very different values.", "The cut breaks 6.4 Mg–P (2.47 Å), 3.2 Be–P (2.23 Å) and 3.2 Si–P (2.27 Å) bonds per nm², for the two new faces together.", "The slab's two sides differ, so its energy and stress are their means, and any pair of numbers is in the order of the terminations.", "The slab is bare and stoichiometric. A learned potential (PET-OMat) chose its cut and starting positions, from which r²SCAN relaxed it, with its middle held. A reconstruction may have been missed.", "The remaining notes are on the crystal's structure and ground state.", "The gap in r²SCAN is typically 20 to 30% too narrow, by our tests."], "caution": "Some of these results are doubtful; see the notes after them.", "structure": {"cell": {"a": 5.368, "c": 10.417}, "sites": [["Mg", "2a", 0, 0, 0], ["Be", "2c", 0, 0.5, 0.25], ["Si", "2b", 0, 0, 0.5], ["Si", "2d", 0, 0.5, 0.75], ["P", "8g", 0.2288, 0.2354, 0.3657]], "relaxed_in": "r²SCAN", "starting_structure": "a calculated one from the Open Quantum Materials Database", "slab": {"atoms": 80, "thickness_A": 23.9, "surface_cell": {"a": 6.45, "b": 9.96, "gamma": 101.4}}}, "values": {"mean_surface_energy_J_per_m2": 1.22, "ionisation_energy_eV": [5.26, 5.47], "electron_affinity_eV": [3.68, 3.89], "ionisation_energy_hse06_eV": [5.47, 5.79], "electron_affinity_hse06_eV": [3.5, 3.82], "work_function_eV": [4.46, 4.67], "mean_tensile_surface_stress_averaged_over_directions_N_per_m": 1.6, "outer_atoms_move_out_from_slab_middle_A": [{"Mg": -0.77}, {"Mg": -0.41}]}, "ground_state": {"method": "r²SCAN", "program": "dft", "energy_above_hull_meV_per_atom": 54, "magnetic_order": "none"}, "notes_on_the_results": {"notes": ["Relaxing moves Mg atoms by up to 1.1 Å, so the values are of a face that has rearranged, and may no longer end as it was cut.", "The slab has no gap, because its faces have states of their own or charge passes between them. Moments or a larger reconstruction could open a gap and lower the energy.", "HSE06 was run on a mesh that is coarse for a slab with no gap, so its band edges are less sure.", "Another cut of this face gives 1.16 J/m², as the mean of its two sides."]}, "run_times": {"this_property": ["The learned potential PET-OMat, first guess at the structure, which DFT may not use (8 atoms): 8 s on 4 vCPUs (AMD EPYC).", "The learned potential PET-OMat, screening and relaxations of candidate slabs, 3 runs (at most 128 atoms): from 58 s (1 face) to 4.2 min (14 faces) on 16 vCPUs (Intel Xeon), summing to 6.3 min.", "r²SCAN relaxation in a fixed cell, 2 runs (cell with vacuum): 20 s (24 atoms, 9 k-points, 5 steps) and 41 s (32 atoms, 6 k-points, 6 steps) on 4 vCPUs (Intel Xeon 6975P-C).", "r²SCAN single point, 4 runs: from 6 s (8 atoms, 112 k-points) to 32 s (32 atoms, 8 k-points, cell with vacuum) on 4 vCPUs (Intel Xeon), summing to 75 s.", "r²SCAN relaxation in a fixed cell, 8 runs (cell with vacuum): from 22 s (48 atoms, 6 k-points, 5 steps) to 3.0 min (80 atoms, 24 k-points, 6 steps) on 16 vCPUs (AMD EPYC), summing to 9.7 min.", "r²SCAN single point, 19 runs: from 8 s (16 atoms, 72 k-points) to 3.3 min (80 atoms, 54 k-points, cell with vacuum) on 16 vCPUs (AMD EPYC), summing to 21 min.", "r²SCAN single point, 2 runs (cell with vacuum): 12 s (24 atoms, 4 k-points) and 23 s (32 atoms, 6 k-points) on 4 vCPUs (AMD EPYC).", "r²SCAN single point with band energies, 2 runs (cell with vacuum): 42 s (48 atoms, 8 k-points, bands at 18 k-points) and 45 s (40 atoms, 16 k-points, bands at 20 k-points) on 16 vCPUs (AMD EPYC).", "r²SCAN single point with band energies, 2 runs (8 atoms, bands at 1 k-point): 5 s (75 k-points) and 6 s (4×4×4 k-mesh) on 4 vCPUs (AMD EPYC).", "HSE06 single point with band energies (8 atoms, 75 k-points, bands at 4 k-points): 11 s on 16 vCPUs (AMD EPYC).", "HSE06 single point, 4 runs (cell with vacuum): from 9 s (24 atoms, 4 k-points) to 2.9 min (48 atoms, 12 k-points) on 16 vCPUs (AMD EPYC), summing to 6.1 min.", "Together these used 12 vCPU-hours.", "These runs were for 4 cuts of its faces together."]}}